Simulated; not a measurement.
{"formula": "LaFe5Al7", "space_group": "Imm2", "property": "plasma frequency and Fermi velocity", "method": {"name": "r²SCAN", "program": "The DFT code and BoltzTraP2 26.3.1", "known_error": "In our tests on 28 metals, its plasma frequencies missed the measured ones by 13% in the median and were mostly too high, most of all in the magnets Fe and FeSn, at 1.7 and 2.6 times the measured."}, "notes": ["BoltzTraP2 interpolated the bands from 439 irreducible k-points. The sums over the Fermi surface are at 300 K, without spin–orbit coupling. The plasma frequency is Drude's, unscreened. All electrons are taken to have one mean free path λ, which isn't calculated. Correlations that make electrons heavier are left out.", "These are the figures of the magnetic order that is given, and can change much with that order.", "The remaining notes are on the crystal's structure and ground state.", "r²SCAN puts the magnetic metals Cr, Fe and Co too low in energy beside many of their compounds, so one that has been made can seem unstable, most of all where that element is among its competing phases.", "r²SCAN can give a metal moments that are too large, or that the real one lacks, and can choose the wrong order."], "structure": {"cell": {"a": 5.012, "b": 8.86, "c": 8.878}, "sites": [["La", "2a", 0, 0, 0], ["Fe", "2b", 0, 0.5, 0.2647], ["Fe", "8e", 0.2485, 0.2511, 0.2555], ["Al", "2a", 0, 0, 0.3482], ["Al", "2a", 0, 0, 0.6602], ["Al", "2b", 0, 0.5, 0.7352], ["Al", "4d", 0, 0.281, 0.5014], ["Al", "4d", 0, 0.348, 0.011]], "relaxed_in": "r²SCAN", "starting_structure": "a guess, made by putting other elements into another crystal's structure, and relaxing or resizing it with learned potentials"}, "values": {"plasma_frequency_eV": 3.41, "rms_fermi_velocity_1e5_m_per_s": 3.64, "resistivity_times_mean_free_path_1e-16_ohm_m2": 18.1, "lowest_plasma_frequency_eV": 3.02, "highest_plasma_frequency_eV": 3.89, "resistivity_times_mean_free_path_along_best_axis_1e-16_ohm_m2": 15.0, "resistivity_times_mean_free_path_along_worst_axis_1e-16_ohm_m2": 20.3, "spin_polarisation_of_current_percent": 33}, "ground_state": {"method": "r²SCAN", "program": "dft", "energy_above_hull_meV_per_atom": 19, "magnetic_order": "ferromagnetic"}, "notes_on_the_results": {"notes": ["The plasma frequency is 3.89 eV along c, 3.28 along b and 3.02 along a, with a root mean square of 3.41.", "The resistivity times λ is 15.0 × 10⁻¹⁶ Ω m² along c, 19.9 along a and 20.3 along b, with a harmonic mean of 18.1.", "The mean plasma frequency is 2.78 eV for the majority spin and 1.98 eV for the minority spin, which add in squares. In these sums the two spins have 0.15 and 0.36 states per eV and atom, with root-mean-square velocities of 5.50 and 2.51 × 10⁵ m/s. With one relaxation time, the current's spin polarisation is 33%, in favour of the majority spin."]}, "run_times": {"this_property": ["r²SCAN single point with band energies, 5 runs (13 atoms, 500 k-points, spin-polarised): from 31 s (bands at 71 k-points) to 58 s (bands at 439 k-points) on 16 vCPUs (AMD EPYC), summing to 3.7 min.", "BoltzTraP2, band interpolation and Boltzmann transport, 3 runs (13 atoms, 13 bands): from 8 s (71 irreducible k-points) to 12 s (200 irreducible k-points) on 4 vCPUs (Intel Xeon), summing to 31 s.", "Together these used 62 vCPU-minutes."]}}